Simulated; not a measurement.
{"formula": "Ag3TcBr2F6", "space_group": "C2/m", "property": "electric field gradients and quadrupole couplings", "method": {"name": "r²SCAN", "program": "dft", "known_error": "In our tests on 74 crystals, none a known magnet or with a U, 83 quadrupole couplings lay typically 10% from the measured ones, but small ones can be far off, and in four salts with nearly degenerate d orbitals Fe's Mössbauer splittings were mostly 1.6 to 3 times too large."}, "notes": ["The gradients are for atoms at rest. Vzz is the tensor's principal value of largest size. A coupling is the size of eQVzz/h, for the isotope's tabulated quadrupole moment Q (Stone, IAEA, INDC(NDS)-0833, 2021). A site's number counts its element's sites in the structure's order.", "The gradients are those of the magnetic state, whose order, uneven filling of the orbitals or slight distortion can give a site a gradient or an asymmetry that the structure's symmetry forbids. Where it makes a site's atoms differ, the largest is given. An NQR line leaves out the hyperfine field of that order, which would split it.", "The remaining notes are on the crystal's structure and ground state.", "Without a U, r²SCAN can turn an insulating oxide or halide with moments into a metal.", "r²SCAN can give a metal moments that are too large, or that the real one lacks, and can choose the wrong order."], "caution": "Some of these results are doubtful; see the notes after them.", "values": {"sites": {"Ag1": {"Vzz_1e21_V_per_m2": -4.18, "asymmetry": 0.69}, "Ag2": {"Vzz_1e21_V_per_m2": -7.89, "asymmetry": 0.44}, "Tc": {"Vzz_1e21_V_per_m2": -2.09, "asymmetry": 0.23, "isotope": "99Tc", "quadrupole_coupling_size_MHz": 6.53, "highest_NQR_line_MHz": 1.08}, "Br": {"Vzz_1e21_V_per_m2": 19.9, "asymmetry": 0.82, "Vzz_axis": "at 43° to its shortest bond (to Ag)", "isotope": "79Br", "quadrupole_coupling_size_MHz": 148, "highest_NQR_line_MHz": 82.1}, "F1": {"Vzz_1e21_V_per_m2": 8.4, "asymmetry": 0.13}, "F2": {"Vzz_1e21_V_per_m2": 9.96, "asymmetry": 0.58}}}, "structure": {"cell": {"a": 13.344, "b": 6.706, "c": 4.805, "beta": 88.8}, "sites": [["Ag", "2a", 0, 0, 0], ["Ag", "4f", 0.25, 0.25, 0.5], ["Tc", "2d", 0, 0.5, 0.5], ["Br", "4i", 0.1887, 0, 0.1382], ["F", "4i", 0.3811, 0, 0.7245], ["F", "8j", 0.0626, 0.2946, 0.7141]], "relaxed_in": "r²SCAN", "starting_structure": "a calculated one from the Alexandria database"}, "ground_state": {"method": "r²SCAN", "program": "dft", "energy_above_hull_meV_per_atom": 0, "magnetic_order": "ferromagnetic"}, "notes_on_the_results": {"notes": ["By Löwdin's projections, Br's p orbital along the axis of Vzz holds 1.72 electrons, and the two across it 1.85 each on average. These counts move charge from anions to cations, so they compare only between sites with like neighbours, and to about 0.03 electron. In our tests an imbalance of under 0.2 electron followed the gradient poorly.", "At Ag1, Ag2, Tc, F1 and F2, a coarser mesh of k-points may change the gradient by up to a quarter, or by 0.04 × 10²¹ V/m² where it is small.", "Where the asymmetry is near 1, Vzz's sign and axis say little.", "The remaining notes are on the crystal's structure and ground state.", "The ground state's Fermi level lies about 0.5 eV below a gap of about 1.5 eV, with 1 hole between them for every 12 atoms."]}, "run_times": {"this_property": ["r²SCAN single point with electric field gradients, 2 runs (12 atoms, spin-polarised): 83 s (400 k-points) and 2.2 min (896 k-points) on 16 vCPUs (Intel Xeon).", "r²SCAN single point (12 atoms, 480 k-points, spin-polarised): 80 s on 16 vCPUs (Intel Xeon).", "Together these used 79 vCPU-minutes."]}}